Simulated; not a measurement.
{"fragment": "H2O", "formula": "H2O", "covered_by": "AlCl*, 6 in the cell, or 6.6 a nm²", "face": "CoAl(110)", "about": "Part of a network of reactions for the thermal atomic layer deposition of CoAl on itself. The slab was cut from the crystal at rev-vdW-DF2's lattice (a = 2.839 Å), and is 6.2 Å thick, with its lowest 50% of atoms held and Al and Co outermost. It's the face that NiAl and RhAl have lowest in rev-vdW-DF2, and its surface energy is 5% above that of CoAl's own lowest, (210), at the middle of the film's range of chemical potentials. In rev-vdW-DF2's tests of this slab with Cl, CO and an adatom, a finer k-mesh than the energies' moved an energy of adsorption by up to 0.02 eV (0.8%), a wider cell (where the site was the same) by 0.006 eV (0.3%), and more held layers by 0.04 eV (1.9%), where the percentages are of those energies' mean size. The clean slab has no moment in rev-vdW-DF2, but r²SCAN+rVV10 has a magnetic state that is 41 meV an atom lower, which isn't used.", "method": "Plane-wave PAW DFT in our DFT code. rev-vdW-DF2 made the structures and vibrations, from starts that learned potentials proposed, and r²SCAN+rVV10, optB88-vdW and RPBE are single points on those structures. optB88-vdW is close kin to rev-vdW-DF2, so their agreement shows little. RPBE has no dispersion, so it binds large fragments too weakly, to the slab and to each other. A star marks what is adsorbed. Energies are electronic, with no zero-point energy unless they say so. PET-MAD ran with D3 dispersion. The slab is Al32Co32, with its lowest 32 atoms held, in a cell of 0.91 nm² by 25 Å, with a dipole correction. Its k-mesh is 2×2 shifted for structures and 3×3 shifted for energies, which are extrapolated from a Gaussian smearing of 0.2 eV. Each energy had a search for lower electronic states. rev-vdW-DF2's also tested for a magnet, and the other methods have spin only where it found one. In a bond or a structure the slab's atoms are marked (s) and the layer's (l), and z is from the slab's highest atom under the layer alone. Atoms count as bonded within 1.22 times the sum of their covalent radii plus 0.1 Å, and hollows of different stacking aren't told apart. Wavenumbers are with the slab held still, so by the reduced mass the stretch of a bond to one of its atoms is too low, by up to about half where that atom is much the lighter. The layer is held still too, so the stretch of a heavy atom's bond to one of its light atoms can be several times too low. The layer's copies are spectators, and whatever the equation names is added to them. Every structure has that same count, which stay whole on the slab but are arranged anew, and its energy is taken against the layer alone, as its own search arranged it, which needn't be the lowest way. What is added can squeeze the spectators into the rest of a small cell, which can cost more than on a wide face at this coverage. Only a metal atom that is added, bare or in a complex, may bond to spectators, and not if one of its ligands is their like. Any other bond to one counts as another species, and so as another step. Whether such a layer would form, or last at a process's temperature, isn't tested here.", "the_layer_alone_in_rev-vdW-DF2": {"copies_by_their_bonds": {"Al to 2 Al and 2 Co": 6}, "contacts_of_bonding_length_between_copies": {"Al–Cl": 6, "Al–Al": 4}}, "known_errors": ["Against 9 binding energies of H, O and small molecules on Ru, Rh and Ir, derived from measurements, the mean absolute error was 0.33 eV (29% of the mean size) in rev-vdW-DF2, 0.49 (43%) in r²SCAN+rVV10, 0.33 (29%) in optB88-vdW and 0.29 (25%) in RPBE. In rev-vdW-DF2, all of them were too strong. RPBE's error is mostly that of NH₃ and two alkanes, which it binds too weakly or not at all. In rev-vdW-DF2, 7 differences between them of over 0.2 eV (0.61 on average) were 25% off, and 100% had the right sign. So rev-vdW-DF2 missed our pass mark (0.2 eV and 25%, with differences under 50% off and 85% right in sign). Trends between faces are barely tested. No measured case had a halogen, a precursor or a large ligand, or was on Mo or a compound.", "That check is of clean faces. Among spectators only two values were checked, water's binding among O on Ru and CO's barrier to burning among O on Rh (with 0.44 of a layer, against the measured 0.5), and the mean absolute error was 0.18 eV (20% of the mean size) in rev-vdW-DF2, 0.33 (37%) in r²SCAN+rVV10, 0.18 (21%) in optB88-vdW and 0.27 (30%) in RPBE. These are too few for a pass.", "A lower arrangement may exist. A fragment that is no step's reactant has seldom had such a start.", "Of 161 random states and tops on covered faces, a search twice as long from another seed found one lower by over 0.1 eV for 29 (18%), by 1.12 eV at most, and only a higher one for 25. It found one for 1 of the 2 that had none.", "In 14 random cases with no spin in the narrower cells, VASP's r²SCAN+rVV10 gave the saddles' heights over their two ends within 0.008 eV of this program's on average (1.0% of their mean size), and 0.04 eV at worst."], "search": "The learned potential PET-MAD relaxed 72 starts, and then 32 changes to the lowest. Some were set aside, as it bonded to a spectator (18 starts); a spectator broke up (10 starts). Another learned potential relaxed the lowest again. DFT relaxed 5 of the proposed structures.", "reaction": "H2O(g) → H2O*", "its_energy_eV": {"covered": {"rev-vdW-DF2": -0.35, "r²SCAN+rVV10": -0.5, "optB88-vdW": -0.37, "RPBE": 0.13, "range": "0.63 eV, 187% of their mean size (0.15 eV without RPBE)", "signs": "differ, but only by RPBE's"}, "clean": {"rev-vdW-DF2": -0.45, "r²SCAN+rVV10": -0.48, "optB88-vdW": -0.47, "RPBE": -0.12}}, "rise_from_the_clean_face_eV": {"rev-vdW-DF2": 0.1, "r²SCAN+rVV10": -0.01, "optB88-vdW": 0.1, "RPBE": 0.25, "range": "0.26 eV, 226% of their mean size (0.11 eV without RPBE)", "signs": "too near zero to tell"}, "in_rev-vdW-DF2": {"bonded": "O to 1 Co", "bonded_on_the_clean_face": "O to 1 Al", "bonds_to_the_slab_Å": {"O1–Co(s)": [2.2]}, "own_bonds_Å": {"O1–H2": 0.98, "O1–H3": 0.99}, "bader_charge_e": -0.01, "bader_charges_e": {"O1": -1.12, "H2": 0.56, "H3": 0.55}, "work_function_eV": {"the_layer_alone": 4.66, "with_it": 4.53}, "wavenumbers_cm-1": "104 121 192 250 498 549 1530 3408 3594", "to_the_nearest_spectators_Å": ["H2–Cl(l) 2.74", "H3–Al(l) 3.01", "O1–Cl(l) 3.58"], "structure_Å": "O1 0.00 0.00 2.11; H2 -0.42 0.76 2.56; H3 -0.66 -0.73 2.14; Co(s) 0.02 0.18 -0.08; Cl(l) -2.63 2.07 3.53; Al(l) -2.34 -3.19 1.75; Cl(l) 2.77 -1.77 3.54"}, "doubts": ["Some of these results are doubtful; see the notes after them."], "notes_on_the_results": {"doubts": ["In rev-vdW-DF2 1 of 5 starts of H2O* didn't stay as they were. The lowest of those bonded to a spectator, or changed or pushed off one, 0.17 eV below the given state, which may be short-lived."]}, "run_times": ["a search for a fragment's layers with the learned potential PET-MAD (84 atoms): 1,362 s on 16 vCPUs (AMD EPYC).", "anneals by molecular dynamics, and relaxations with a learned potential, and not DFT (76 atoms): 79 s on one shared H100.", "relaxations with a learned potential, and not DFT, 2 runs (76 to 79 atoms): 1 s each on one shared H100.", "rev-vdW-DF2 relaxation of a slab in our DFT code, 10 runs (76 to 79 atoms): 34 to 404 s each on 16 vCPUs (AMD EPYC, Intel Xeon).", "rev-vdW-DF2 single point on a slab in our DFT code, with a search for lower electronic states, 4 runs (76 to 79 atoms): 25 to 626 s each on 16 vCPUs (AMD EPYC, Intel Xeon).", "a search for a fragment's poses with the learned potential PET-MAD (67 atoms): 130 s on 16 vCPUs (AMD EPYC).", "a search for a fragment's poses among spectators with the learned potential PET-MAD (79 atoms): 558 s on 16 vCPUs (Intel Xeon).", "r²SCAN+rVV10 single point on a slab in our DFT code, with a search for lower electronic states, 2 runs (76 to 79 atoms): 110 to 243 s each on 16 vCPUs (AMD EPYC).", "optB88-vdW single point on a slab in our DFT code, with a search for lower electronic states, 2 runs (76 to 79 atoms): 35 to 98 s each on 16 vCPUs (AMD EPYC, Intel Xeon).", "RPBE single point on a slab in our DFT code, with a search for lower electronic states, 2 runs (76 to 79 atoms): 28 to 34 s each on 16 vCPUs (AMD EPYC).", "rev-vdW-DF2 force constants of an adsorbate by finite differences in our DFT code (79 atoms): 413 s on 16 vCPUs (Intel Xeon)."]}